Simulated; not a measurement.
{"formula": "ZnIn5Se8", "space_group": "F-43m", "property": "plasma frequency and Fermi velocity", "method": {"name": "r²SCAN+rVV10", "program": "The DFT code and BoltzTraP2 26.3.1", "known_error": "In our tests on 28 metals, its plasma frequencies missed the measured ones by 13% in the median and were mostly too high, most of all in the magnets Fe and FeSn, at 1.7 and 2.6 times the measured."}, "notes": ["BoltzTraP2 interpolated the bands from 35 irreducible k-points. The sums over the Fermi surface are at 300 K, without spin–orbit coupling. The plasma frequency is Drude's, unscreened. All electrons are taken to have one mean free path λ, which isn't calculated. Correlations that make electrons heavier are left out."], "values": {"plasma_frequency_eV": 2.87, "rms_fermi_velocity_1e5_m_per_s": 6.3, "resistivity_times_mean_free_path_1e-16_ohm_m2": 38.3}, "structure": {"cell": {"a": 11.309}, "sites": [["Zn", "4a", 0, 0, 0], ["In", "4c", 0.25, 0.25, 0.25], ["In", "16e", 0.6279, 0.6279, 0.6279], ["Se", "16e", 0.3834, 0.3834, 0.3834], ["Se", "16e", 0.8719, 0.8719, 0.8719]], "relaxed_in": "r²SCAN+rVV10", "starting_structure": "a calculated one from the Alexandria database"}, "ground_state": {"method": "r²SCAN+rVV10", "program": "dft", "energy_above_hull_meV_per_atom": 45, "magnetic_order": "none"}, "notes_on_the_results": {"notes": ["On their own k-mesh, these sums have 0.20 states per eV and atom at the Fermi level."]}, "run_times": {"this_property": ["r²SCAN+rVV10 single point with band energies (14 atoms, 5×5×5 k-mesh, bands at 16 k-points): 35 s on 4 vCPUs (Intel Xeon).", "r²SCAN+rVV10 single point with band energies, 2 runs (14 atoms, 5×5×5 k-mesh): 19 s (bands at 35 k-points) and 48 s (bands at 320 k-points) on 16 vCPUs.", "BoltzTraP2, band interpolation and Boltzmann transport, 2 runs (14 atoms, 5 bands): 4 s (35 irreducible k-points) and 5 s (16 irreducible k-points) on 4 vCPUs (AMD EPYC).", "Together these used 21 vCPU-minutes."]}}